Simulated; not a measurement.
{"formula": "Ti6CrFe5", "space_group": "Immm", "property": "plasma frequency and Fermi velocity", "method": {"name": "r²SCAN", "program": "The DFT code and BoltzTraP2 26.3.1", "known_error": "In our tests on 28 metals, its plasma frequencies missed the measured ones by 13% in the median and were mostly too high, most of all in the magnets Fe and FeSn, at 1.7 and 2.6 times the measured."}, "notes": ["BoltzTraP2 interpolated the bands from 560 irreducible k-points. The sums over the Fermi surface are at 300 K, without spin–orbit coupling. The plasma frequency is Drude's, unscreened. All electrons are taken to have one mean free path λ, which isn't calculated. Correlations that make electrons heavier are left out.", "These are the figures of the magnetic order that is given, and can change much with that order.", "The remaining notes are on the crystal's structure and ground state.", "r²SCAN puts the magnetic metals Cr, Fe and Co too low in energy beside many of their compounds, so one that has been made can seem unstable, most of all where that element is among its competing phases.", "r²SCAN can give a metal moments that are too large, or that the real one lacks, and can choose the wrong order."], "structure": {"cell": {"a": 4.246, "b": 6.026, "c": 12.749}, "sites": [["Ti", "4g", 0, 0.2584, 0], ["Ti", "8l", 0, 0.2458, 0.3303], ["Cr", "2b", 0, 0.5, 0.5], ["Fe", "2c", 0.5, 0.5, 0], ["Fe", "4i", 0, 0, 0.1614], ["Fe", "4j", 0.5, 0, 0.3314]], "relaxed_in": "r²SCAN", "starting_structure": "a calculated one from the Alexandria database"}, "values": {"plasma_frequency_eV": 3.92, "rms_fermi_velocity_1e5_m_per_s": 3.74, "resistivity_times_mean_free_path_1e-16_ohm_m2": 13.0, "lowest_plasma_frequency_eV": 3.76, "highest_plasma_frequency_eV": 4.08, "resistivity_times_mean_free_path_along_best_axis_1e-16_ohm_m2": 11.6, "resistivity_times_mean_free_path_along_worst_axis_1e-16_ohm_m2": 14.7, "spin_polarisation_of_current_percent": 29}, "ground_state": {"method": "r²SCAN", "program": "dft", "energy_above_hull_meV_per_atom": 33, "magnetic_order": "ferrimagnetic"}, "notes_on_the_results": {"notes": ["The plasma frequency is 4.08 eV along a, 3.93 along b and 3.76 along c, with a root mean square of 3.92.", "The resistivity times λ is 11.6 × 10⁻¹⁶ Ω m² along a, 13.0 along b and 14.7 along c, with a harmonic mean of 13.0.", "The mean plasma frequency is 3.15 eV for the majority spin and 2.34 eV for the minority spin, which add in squares. In these sums the two spins have 0.27 and 0.30 states per eV and atom, with root-mean-square velocities of 4.35 and 3.08 × 10⁵ m/s. With one relaxation time, the current's spin polarisation is 29%, in favour of the majority spin."]}, "run_times": {"this_property": ["r²SCAN single point with band energies, 6 runs (12 atoms, 540 k-points, spin-polarised): from 26 s (bands at 93 k-points) to 46 s (bands at 320 k-points) on 16 vCPUs (AMD EPYC), summing to 3.4 min.", "BoltzTraP2, band interpolation and Boltzmann transport, 3 runs (12 atoms): from 5 s (19 bands, 93 irreducible k-points) to 9 s (20 bands, 560 irreducible k-points) on 4 vCPUs (AMD EPYC), summing to 21 s.", "Together these used 55 vCPU-minutes."]}}